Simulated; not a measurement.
{"step": "CNH* → CN* + H*", "face": "β-Mo₂N(001)", "about": "Part of a network of reactions for the thermal atomic layer deposition of Mo2N on itself. The slab was cut from the crystal at rev-vdW-DF2's lattice (a = 4.244, c = 7.987 Å), and is 10.3 Å thick, with its lowest 67% of atoms held and Mo and N outermost. In rev-vdW-DF2 it had the lowest surface energy of 12 endings with the film's own formula, of 8 low-index faces that aren't polar, each in its smallest cell. In rev-vdW-DF2's tests of this slab with Cl, CO and an adatom, a finer k-mesh than the energies' moved an energy of adsorption by up to 0.03 eV (1.3%), a wider cell (where the site was the same) by 0.01 eV (0.4%), and more held layers by 0.01 eV (0.6%), where the percentages are of those energies' mean size. In rev-vdW-DF2 3.5% of the bulk crystal's phonon modes are imaginary, down to 125i cm⁻¹, so it may distort, though this slab didn't. By that functional's static energies this ending would take up more N wherever the film is stable, so a lone fragment here binds to a face that would probably be partly covered. Vibrations are taken on a rigid slab, so by the reduced mass the stretch of a bond to one of its N, other than H's, can be a quarter or more too low. The film is taken to be this form of the crystal, though it may grow in another, or be amorphous.", "method": "Plane-wave PAW DFT in our DFT code. rev-vdW-DF2 made the structures and vibrations, from starts that learned potentials proposed, and r²SCAN+rVV10, optB88-vdW and RPBE are single points on those structures. optB88-vdW is close kin to rev-vdW-DF2, so their agreement shows little, and RPBE has no dispersion, so it binds large fragments too weakly. A star marks what is adsorbed. Each fragment is alone in its cell on a clean face, where a film that grows is crowded and rough. Energies are electronic, with no zero-point energy unless they say so. The slab is Mo72N36, with its lowest 72 atoms held, in a cell of 1.08 nm² by 25 Å, with a dipole correction. Its k-mesh is 2×2 shifted for structures and 3×3 shifted for energies, which are extrapolated from a Gaussian smearing of 0.2 eV. Each energy had a search for lower electronic states. rev-vdW-DF2's also tested for a magnet, and the other methods have spin only where it found one. Wavenumbers are with the slab held still, so by the reduced mass the stretch of a bond to one of its atoms is too low, by up to about half where that atom is much the lighter. Reactants and products are each at their lowest found, and apart, from runs that aren't among those timed here. Atoms count as bonded within 1.22 times the sum of their covalent radii plus 0.1 Å, and hollows of different stacking aren't told apart.", "search": "The learned potential PET-MAD began 18 scans and 40 guesses with the bonds half made, and refined the lowest, which it also tried at 24 other places. Another learned potential climbed from 32 copies of the lowest tops. DFT tried 2 of the lowest paths, and a lower one may exist. Moves between sites and conformers are taken to be faster than the step. One calculator jumped between all these structures, which is the likely cause of any warning on its trajectory's energy.", "known_errors": ["Against 15 barriers of small molecules on Ru, Rh, Ir and NiAl, derived from measurements (three are those of functionals that match molecular beams, one of them RPBE), the mean absolute error was 0.41 eV (46% of the mean size) in rev-vdW-DF2, 0.50 (55%) in r²SCAN+rVV10, 0.35 (39%) in optB88-vdW and 0.16 (18%) in RPBE. On average rev-vdW-DF2 put the 7 from the gas 0.56 eV (77%) too low, the 5 splittings on the surface 0.29 eV (31%) too low and the 3 recombinations 0.28 eV (22%) too high. In rev-vdW-DF2, 29 differences between them of over 0.2 eV (0.87 on average) were 58% off, and 86% had the right sign. So rev-vdW-DF2 missed our pass mark (0.2 eV and 25%, with differences under 50% off and 85% right in sign). RPBE met it. Trends between faces are barely tested. No measured case had a halogen, a precursor or a large ligand, or was on Mo or a silicide.", "A random 162 steps were searched again on PET-MAD alone, about three times as hard and from another seed. In rev-vdW-DF2 its top was over 0.1 eV lower (about 14% of a typical barrier) in 24, and that much higher in 11. Only 10 of the lower ones were converged saddles that lead to the products, and those were at most 0.5 eV lower.", "As a test of the program alone, VASP made r²SCAN+rVV10 single points on the same structures for 1099 steps of smaller fragments without spin. Its barriers differed from our DFT code's by a mean 0.004 eV (0.6% of their mean size), and by at most 0.03."], "outcome": "The top is a saddle that was converged on DFT's forces, with a negative curvature along its mode. DFT relaxations from its two sides gave the structures before and after it. Those could stop at 0.05 eV/Å, so either may be a shelf and no true minimum.", "top_above_the_reactants_eV": {"rev-vdW-DF2": 0.84, "r²SCAN+rVV10": 0.85, "optB88-vdW": 0.83, "RPBE": 0.85, "range": "0.02 eV, 2% of their mean size (0.02 eV without RPBE)"}, "reaction_energy_eV": {"rev-vdW-DF2": -0.26, "r²SCAN+rVV10": -0.29, "optB88-vdW": -0.24, "RPBE": -0.19, "range": "0.10 eV, 41% of their mean size (0.05 eV without RPBE)", "signs": "agree"}, "rates": {"about": "By transition-state theory, at kT/h over the highest in free energy of the top and the two sides, with no tunnelling, diffusion or count of equivalent paths. Where two fragments meet, a constant is per site, and is to be multiplied by both coverages. The adsorbate's atoms vibrate harmonically on a rigid slab, with imaginary modes and those under 50 cm⁻¹ raised to that, which understates the entropy of what is loosely bound.", "°C": [200, 300, 400], "forward": {"rev-vdW-DF2_zero_point_change_to_the_top_eV": -0.16, "rev-vdW-DF2_prefactor_over_the_top_at_300_°C_per_s": "1.1e+13", "log10_rate_constant_per_s": {"rev-vdW-DF2": [5.7, 7.0, 8.0], "r²SCAN+rVV10": [5.6, 7.0, 7.9], "optB88-vdW": [5.7, 7.1, 8.0], "RPBE": [5.5, 6.9, 7.9], "range": [0.2, 0.2, 0.1], "range_without_RPBE": [0.1, 0.1, 0.1]}}, "backward": {"rev-vdW-DF2_zero_point_change_to_the_top_eV": 0.02, "rev-vdW-DF2_prefactor_over_the_top_at_300_°C_per_s": "8.0e+12", "log10_rate_constant_per_s": {"rev-vdW-DF2": [1.0, 3.1, 4.6], "r²SCAN+rVV10": [0.6, 2.8, 4.3], "optB88-vdW": [1.3, 3.3, 4.8], "RPBE": [1.6, 3.6, 5.0], "range": [1.0, 0.8, 0.7], "range_without_RPBE": [0.7, 0.5, 0.5]}}}, "in_rev-vdW-DF2": {"apart": {"CNH*": "C to 4 Mo; N to 2 Mo", "CN*": "C to 4 Mo; N to 2 Mo", "H*": "H to 4 Mo"}, "along_the_path": {"before": {"eV_against_the_top_on_the_structures_mesh": -0.85, "parting_N2–H3_Å": 1.02, "bonded": "C to 4 Mo; N to 2 Mo"}, "top": {"eV_against_the_top_on_the_structures_mesh": 0.0, "parting_N2–H3_Å": 1.5, "bonded": "C to 4 Mo; N to 2 Mo; H to 1 Mo"}, "after": {"eV_against_the_top_on_the_structures_mesh": -1.01, "parting_N2–H3_Å": 3.2, "bonded": "C to 4 Mo; N to 2 Mo; H to 2 Mo"}}, "at_the_top": {"bonds_to_the_slab_Å": {"C1–Mo(s)": [2.16, 2.19, 2.36, 2.41], "N2–Mo(s)": [2.18, 2.39], "H3–Mo(s)": [1.8]}, "own_bonds_Å": {"C1–N2": 1.3}, "bader_charge_e": -1.2, "bader_charges_e": {"C1": -0.1, "N2": -1.07, "H3": -0.03}, "work_function_eV": {"clean": 4.15, "with_it": 4.43}, "d_band_centre_of_the_bonded_atoms_when_clean_eV": -0.3, "largest_move_of_a_slab_atom_Å": 0.21, "wavenumbers_cm-1": "1130i 250 309 339 349 438 757 1345 1551", "structure_Å": "C1 0.00 0.00 0.76; N2 1.08 -0.14 1.46; H3 1.91 1.11 1.51; Mo(s) 1.66 1.42 -0.25; Mo(s) -1.32 -1.42 -0.26; Mo(s) -1.29 1.41 -0.25; Mo(s) 1.59 -1.46 -0.20"}}, "doubts": ["Some of these results are doubtful; see the notes after them."], "notes_on_the_results": {"doubts": ["CNH* had the program's warning on its electronic state: density in vacuum."]}, "run_times": ["a search for a fragment's poses with the learned potential PET-MAD (111 atoms): 475 s on 16 vCPUs (Intel Xeon).", "a search for a step's saddles with the learned potential PET-MAD (111 atoms): 1,132 s on 16 vCPUs (Intel Xeon).", "rev-vdW-DF2 search for a saddle and its ends in our DFT code, with the learned potential PET-MAD choosing the steps (111 atoms): 2,894 s on 16 vCPUs (Intel Xeon).", "rev-vdW-DF2 relaxation of a slab in our DFT code (108 atoms): 56 s on 16 vCPUs (AMD EPYC).", "rev-vdW-DF2 single point on a slab in our DFT code, with a search for lower electronic states, 3 runs (108 to 111 atoms): 35 to 896 s each on 16 vCPUs (AMD EPYC, Intel Xeon).", "r²SCAN+rVV10 single point on a slab in our DFT code, with a search for lower electronic states, 2 runs (108 to 111 atoms): 332 to 710 s each on 16 vCPUs (Intel Xeon).", "optB88-vdW single point on a slab in our DFT code, with a search for lower electronic states, 2 runs (108 to 111 atoms): 69 to 247 s each on 16 vCPUs (AMD EPYC, Intel Xeon).", "RPBE single point on a slab in our DFT code, with a search for lower electronic states, 2 runs (108 to 111 atoms): 53 to 180 s each on 16 vCPUs (AMD EPYC, Intel Xeon).", "searches for saddles and their ends with a learned potential, and not DFT (111 atoms): 23 s on one shared H100.", "rev-vdW-DF2 force constants of an adsorbate by finite differences in our DFT code (111 atoms): 319 s on 16 vCPUs (AMD EPYC)."]}